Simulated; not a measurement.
{"formula": "Ca2SnS3", "space_group": "P-3m1", "property": "relaxed structure and formation energy", "method": {"name": "r²SCAN", "program": "dft", "known_error": "On compounds other than oxides and halides in our tests, it missed measured formation enthalpies by 0.06 eV per atom and volumes by 1.6% on average. Its competing phases and elements may have used any of our builds. Put on one zero, their energies agreed within 0.13 meV per atom in nine of ten, but about one magnetic run in fifty ended in another state."}, "notes": ["A learned potential took the relaxation's first steps, and DFT finished it. No distortion of lower symmetry was looked for, except any that an order of spins or orbitals brings, so the crystal may be unstable against one.", "The values with spin–orbit coupling rest on a further run, with no atom moved. All the others leave it out.", "The hull is built from a list of measured and predicted phases of these elements, in the same method. Most of those were relaxed by a learned potential and then loosely by DFT, which in a few left the potential's cell as it was.", "A label such as S1 counts that element's sites, in the structure's order.", "The formation energy is relative to fcc Ca, grey Sn and orthorhombic S₈.", "The gap in r²SCAN is typically 20 to 30% too narrow, by our tests."], "structure": {"cell": {"a": 4.057, "c": 10.046}, "sites": [["Ca", "2d", "1/3", "2/3", 0.3372], ["Sn", "1a", 0, 0, 0], ["S", "1b", 0, 0, 0.5], ["S", "2d", "1/3", "2/3", 0.8244]], "relaxed_in": "r²SCAN", "before_relaxation": {"source": "a calculated one from the Open Quantum Materials Database", "space_group": "P-3m1", "cell": {"a": 4.064, "c": 10.058}, "sites": [["Ca", "2d", "1/3", "2/3", 0.3374], ["Sn", "1a", 0, 0, 0], ["S", "1b", 0, 0, 0.5], ["S", "2d", "1/3", "2/3", 0.8235]]}}, "values": {"formation_energy_eV_per_atom": -1.74, "energy_above_hull_meV_per_atom": 63, "cohesive_energy_eV_per_atom": 4.46, "band_gap_eV": 1.98, "gap_is_direct": true, "least_direct_gap_eV": 1.98, "density_g_per_cm3": 3.42, "volume_Å3_per_atom": 23.86, "magnetic_order": "none", "formation_energy_with_spin_orbit_eV_per_atom": -1.735, "band_gap_with_spin_orbit_eV": 1.94, "least_direct_gap_with_spin_orbit_eV": 1.94, "dimensions_of_bonding": 3, "is_polar": false, "nearest_neighbours_Å": {"Ca–S": 2.85, "Sn–S": 2.93}, "neighbours": {"Ca": "6 S (3 at 2.85 and 3 at 2.86 Å) [CaS₆ octahedron]", "Sn": "6 S at 2.93 Å [SnS₆ octahedron]", "S1": "6 Ca at 2.86 Å", "S2": "3 Ca at 2.85 Å and 3 Sn at 2.93 Å"}, "lowest_mixture_of_other_formulas": [{"formula": "CaS", "space_group": "Fm-3m", "share_of_atoms": 0.667, "formation_energy_eV_per_atom": -2.461, "structure_is_from": "the Materials Project"}, {"formula": "SnS", "space_group": "Pnma", "share_of_atoms": 0.333, "formation_energy_eV_per_atom": -0.488, "structure_is_from": "the Materials Project"}], "energy_above_that_mixture_meV_per_atom": 63}, "notes_on_the_results": {"notes": ["Through its 6 S, Ca shares edges with 9 Ca and 3 Sn, and corners with 3 Ca (Ca–S–Ca 180°) and 3 Sn. Through its 6 S, Sn shares edges with 6 Ca and 6 Sn, and corners with 6 Ca.", "Another structure of this formula, one from Alexandria in space group Immm, lies 9 meV per atom below the crystal. That structure has a formation energy of −1.749 eV per atom and 23.9 Å³ per atom, and is listed with 6 atoms in its primitive cell. On its own mesh of k-points, that structure's gap is 2.0 eV in r²SCAN.", "No moments survive from a start with parallel spins.", "The band gap is direct, at A."]}, "run_times": {"relaxation_and_ground_state": ["The learned potential PET-MAD, first guess at the structure, which DFT may not use (6 atoms): 11 s on 4 vCPUs (AMD EPYC).", "r²SCAN single point, 2 runs (6 atoms): 5 s (50 k-points) and 9 s (72 k-points, spin-polarised) on 4 vCPUs (AMD EPYC).", "r²SCAN relaxation, 2 runs (6 atoms): 7 s (243 k-points, 2 steps) and 9 s (72 k-points, 5 steps) on 4 vCPUs (AMD EPYC).", "r²SCAN single point with band energies, 2 runs (6 atoms, 72 k-points): 4 s (bands at 4 k-points) and 9 s (bands at 58 k-points) on 4 vCPUs (AMD EPYC).", "r²SCAN+SOC single point with band energies (6 atoms, 50 k-points, bands at 8 k-points): 8 s on 4 vCPUs (AMD EPYC).", "Together these used 4.1 vCPU-minutes."]}}